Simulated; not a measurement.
{"formula": "CdTe", "space_group": "P6_422", "property": "point defect", "of": {"defect": "Li on Cd's site"}, "method": {"name": "HSE06 supercell at one k-point, with the atoms held where r²SCAN+rVV10 left them after a search in PBEsol, and corrected for its size", "program": "VASP 6.6.1, with our DFT code for the band gap and the permittivities, and pydefect 0.10.1 for the correction"}, "notes": ["Charges from +1 to −1 were calculated, in a supercell of 54 atoms whose images lie 13.0 Å apart. There, at one mean-value k-point, away from Γ, VASP relaxed eight defect structures with PBEsol, and then, with r²SCAN+rVV10, the best at each charge that the defect held. A relaxation stops, often at its first step in the second functional, once it is predicted to gain under 4 meV more in the first or 8 meV in the second, and that gain is counted. One that runs out of steps may have up to 50 meV left. The size correction (after Kumagai and Oba) uses a static permittivity of 17.2 to 17.9 by axis.", "Only the nearest neighbours are listed, so longer bonds may be left out.", "A shallow level's depth isn't the hybrid's own, since the model takes its mass and permittivity from the study in r²SCAN.", "The remaining notes are on the crystal's structure and ground state.", "A real form can lie above another if it is made at high pressure or temperature. DFT can also misrank two forms, as r²SCAN puts rutile above anatase, and hcp Co above bcc.", "Without spin–orbit coupling, a narrow gap in r²SCAN+rVV10 of a compound of Sb, Te, Hg or Tl can be too wide as well as too narrow."], "caution": "Some of these results are doubtful; see the notes after them.", "values": {"host_band_gap_eV": 0.92, "stable_charges": [0, -1], "transition_levels": [{"charges": "0/-1", "above_valence_band_eV": 0.01, "below_conduction_band_eV": 0.91, "kind": "shallow acceptor"}]}, "measured": ["Measured on CdTe (F-43m): defect level above the valence band 57.8 meV (for Li, acceptor).", "Measured on CdTe (F-43m): defect level above the valence band 0.0578 eV (for Li, acceptor, substitutional, photoluminescence).", "Measured on CdTe (F-43m): defect level above the valence band 0.058 eV (for Li, acceptor).", "Measured on CdTe (F-43m): defect level above the valence band 58 meV, or 0.058 eV (for Li, shallow acceptor, Cd site).", "Measured on CdTe (F-43m): defect level above the valence band 57.8 meV (for Li, substitutional acceptor, photoluminescence).", "Measured on CdTe (F-43m): defect level above the valence band 57.8 meV (for Li, acceptor, substitutional, photoluminescence)."], "structure": {"cell": {"a": 4.526, "c": 10.426}, "sites": [["Cd", "3c", 0.5, 0, 0], ["Te", "3d", 0.5, 0, 0.5]], "relaxed_in": "r²SCAN+rVV10", "starting_structure": "a calculated one from the Materials Project"}, "ground_state": {"method": "r²SCAN+rVV10", "program": "our DFT code", "energy_above_hull_meV_per_atom": 72, "magnetic_order": "none"}, "notes_on_the_results": {"notes": ["VASP then ran HSE06 on two of the defect's structures and on the perfect cell, with the atoms held. Those are the states that were stable in r²SCAN or might become so, and the hybrid hasn't tested any other charge. The valence-band top is the perfect cell's highest level, moved by r²SCAN's step from its k-point to the true top, and the gap of 0.9 eV is HSE06's by our DFT code. These values leave out spin–orbit coupling, which narrows the ground state's gap by 0.09 eV.", "As the Fermi level rises through the gap, the defect's charge goes from 0 to −1. (0/−1) is shallow: no deeper state of its hole was found, and a hydrogen-like model with a calculated band mass of 0.32 free-electron masses binds it by roughly 0.014 eV. No positive state was found to be stable in the gap.", "Counting from the valence-band top, the study from r²SCAN+rVV10's energies, in the same gap, has (0/−1) shallow, about 0.014 eV from the valence-band top by a hydrogen-like model.", "At a charge of −1, it has 4 Te at 2.77 to 2.79 Å, where Cd had 4 Te at 2.85 Å.", "In HSE06 some of the charge is in a band at a charge of 0, so that state is left out.", "These further numbers aren't settled. A state at a charge of 0 isn't counted, since some of the charge is in a band. If it is counted, then by HSE06's own states, at 0 and −1, (0/−1) lies 0.02 eV above the valence-band top. The energy of so spread a hole depends on the cell. At its one k-point, the perfect crystal's highest filled level lies 0.17 eV below the valence-band top, and the hole gains up to 0.08 eV by exchange with itself.", "The remaining notes are on the crystal's structure and ground state.", "The crystal's relaxation began in space group P3_121 with 6 atoms in the primitive cell, and ended within 0.03 Å of the higher symmetry of space group P6_422.", "The crystal lies 72 meV per atom above another structure of this formula, a measured one (COD 9008840) in space group F-43m."], "on_the_method": {"known_error": "Only two deep acceptors' levels were checked, which were 0.06 and 0.13 eV deeper than measured."}}, "run_times": {"this_property": ["Our DFT code, r²SCAN single point, 2 runs (6 atoms): 9 s (75 k-points) and 12 s (243 k-points) on 4 vCPUs (AMD EPYC).", "Our DFT code, r²SCAN single point with band energies, 2 runs (6 atoms, 144 k-points): 11 s (bands at 6 k-points) and 19 s (bands at 70 k-points) on 4 vCPUs (AMD EPYC).", "Our DFT code, HSE06 single point with band energies (6 atoms, 72 k-points, bands at 1 k-point): 45 s on 16 vCPUs (AMD EPYC).", "Our DFT code, r²SCAN single point with band energies (6 atoms, 144 k-points, bands at 4 k-points): 11 s on 4 vCPUs (AMD EPYC).", "Our DFT code, r²SCAN DFPT Γ-point phonons, permittivity and Born charges with their ground state (6 atoms, 144 k-points, further k-points of its own for the field's response): 56 s on 16 vCPUs (AMD EPYC).", "pydefect, finite-size charge corrections, 8 runs: 2 to 3 s each on 4 vCPUs (AMD EPYC), summing to 22 s.", "Its runs, timed or not, include those on the perfect crystal, and the semilocal search for the defect's structures."]}}